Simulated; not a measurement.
{"formula": "Co4GaAl3", "space_group": "Pmmm", "property": "surface energy and work function", "of": {"face": "(0 1 0)", "terminations": ["Co2Al2, with Co2GaAl at 1.99 Å beneath it as cut", "Co2GaAl, with Co2Al2 at 1.99 Å beneath it as cut"]}, "method": {"name": "r²SCAN on a slab", "program": "dft", "known_error": "In our r²SCAN tests on four faces of Fe and Ni, work functions were 0.25 to 1.0 eV too low, and Fe's mean surface energy matched measurement; other magnets' are untested."}, "notes": ["The slab was started in the crystal's magnetic order, and no other was tried at the face.", "The surface stress is rough: in our test on one face of a metal, it went from 0.8 to 1.9 N/m with the mesh and the thickness.", "The moments are sizes, for each element's outermost atoms, however deep those lie. Each is within a sphere whose radius is about 0.4 of its atom's shortest bond, so a change in that bond at the face changes the value by that alone.", "The slab's two sides differ, so its energy and stress are their means, and any pair of numbers is in the order of the terminations.", "The slab is bare and stoichiometric. A learned potential (PET-OMat) chose its cut and starting positions, from which r²SCAN relaxed it, with its middle held. A reconstruction may have been missed, and no other thickness was tried.", "The remaining notes are on the crystal's structure and ground state.", "r²SCAN can give a metal moments that are too large, or that the real one lacks, and can choose the wrong order."], "values": {"mean_surface_energy_J_per_m2": 2.19, "work_function_eV": [4.97, 4.98], "mean_tensile_surface_stress_averaged_over_directions_N_per_m": 2.2, "outer_atoms_move_out_from_slab_middle_A": [{"Co": -0.02, "Al": 0.06}, {"Co": 0.0, "Ga": 0.08, "Al": 0.04}], "moment_within_spheres_of_topmost_atoms_μB": [{"Co": 1.31}, {"Co": 1.36}], "their_moment_within_spheres_in_the_crystal_μB": [{"Co": 0.66}, {"Co": 0.66}]}, "structure": {"cell": {"a": 2.901, "b": 3.973, "c": 7.948}, "sites": [["Co", "1a", 0, 0, 0], ["Co", "1c", 0, 0, 0.5], ["Co", "2r", 0, 0.5, 0.2499], ["Ga", "1f", 0.5, 0.5, 0], ["Al", "1h", 0.5, 0.5, 0.5], ["Al", "2s", 0.5, 0, 0.2519]], "relaxed_in": "r²SCAN", "starting_structure": "a calculated one from the Alexandria database", "slab": {"atoms": 24, "thickness_A": 11.9, "surface_cell": {"a": 2.9, "b": 7.95, "gamma": 90.0}}}, "ground_state": {"method": "r²SCAN", "program": "dft", "energy_above_hull_meV_per_atom": 0, "magnetic_order": "ferrimagnetic"}, "notes_on_the_results": {"notes": ["The cut breaks 26.0 Co–Al (2.46 Å), 17.3 Co–Co (2.81 Å), 8.7 Al–Al (2.80 Å), 8.7 Co–Ga (2.46 Å) and 8.7 Ga–Al (2.82 Å) bonds per nm², for the two new faces together."]}, "run_times": {"this_property": ["The learned potential PET-OMat, first guess at the structure, which DFT may not use (8 atoms): 7 s on 4 vCPUs (Intel Xeon).", "The learned potential PET-OMat, screening and relaxations of candidate slabs, 3 runs (at most 96 atoms): from 20 s (1 face) to 2.2 min (12 faces) on 16 vCPUs (AMD EPYC), summing to 3.2 min.", "r²SCAN relaxation in a fixed cell, 3 runs (spin-polarised, cell with vacuum): from 3.1 min (16 atoms, 130 k-points, 5 steps) to 8.0 min (24 atoms, 65 k-points, 6 steps) on 16 vCPUs (AMD EPYC), summing to 15 min.", "r²SCAN relaxation in a fixed cell (24 atoms, 65 k-points, spin-polarised, cell with vacuum, 5 steps): 23 min on 32 vCPUs (AMD EPYC).", "r²SCAN single point, 6 runs (spin-polarised): from 35 s (8 atoms, 2,261 k-points) to 6.7 min (24 atoms, 133 k-points, cell with vacuum) on 16 vCPUs (AMD EPYC), summing to 18 min.", "r²SCAN single point (24 atoms, 133 k-points, spin-polarised, cell with vacuum): 8.4 min on 32 vCPUs (AMD EPYC).", "r²SCAN relaxation in a fixed cell, with its SCF unconverged (24 atoms, 65 k-points, spin-polarised, cell with vacuum, 4 steps): 13 min on 16 vCPUs (AMD EPYC).", "r²SCAN single point, with its SCF unconverged (24 atoms, 133 k-points, spin-polarised, cell with vacuum): 9.2 min on 16 vCPUs (AMD EPYC).", "Together these used 33 vCPU-hours.", "These runs were for 4 cuts of its faces together."]}}